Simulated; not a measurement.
{"formula": "Ca2MnF6", "space_group": "P4_2/mnm", "property": "magnetocrystalline anisotropy and orbital moments", "method": {"name": "r²SCAN with spin–orbit coupling, in the projected form, by second variation, without the spins' canting", "program": "dft", "known_error": "On insulators with first-row d³ or high-spin d⁵ ions in our tests, it missed the measured anisotropy by up to 0.35 meV per magnetic atom. On eight of those in the DFT code, second variation missed by up to 0.13 meV, which was half of that crystal's measured value, and gave the wrong sign for one with a tiny anisotropy. r²SCAN has no unique form for spins that can tilt. On 60 random magnets with small cells, in the DFT code but with older PAW data and coarser k-meshes, the spin–orbit part in its multicollinear form, which we trust less, differed from the projected form's by a median of 21%, and had the other sign for 6."}, "notes": ["These values belong to the calculated collinear order, which may well not be the real one, and another order would have others.", "The anisotropy is for 0 K, and includes the dipolar energy.", "An element's sites are numbered as they come in the structure.", "The remaining notes are on the crystal's structure and ground state.", "In our tests on five chlorides and bromides, the gap in r²SCAN with a U was up to 1.5 eV too narrow. We have tested no fluoride, whose gap may be several eV too narrow.", "r²SCAN+U can choose the wrong magnetic order, or give one to a crystal that really has none."], "caution": "Some of these results are doubtful; see the notes after them.", "structure": {"cell": {"a": 5.075, "c": 10.419}, "sites": [["Ca", "4e", 0, 0, 0.3339], ["Mn", "2a", 0, 0, 0], ["F", "4f", 0.2961, 0.2961, 0], ["F", "8j", 0.3113, 0.3113, 0.3405]], "relaxed_in": "r²SCAN+U (U = 1.7 eV on Mn)", "starting_structure": "a calculated one from the Alexandria database"}, "values": {"anisotropy_constant_MJ_per_m3": -0.0053, "anisotropy_energy_meV_per_magnetic_atom": -0.0045, "easy_plane_at_right_angles_to": "c", "direction_is_clear_of_the_known_error": false, "spin_magnetisation_T": 0.43}, "ground_state": {"method": "r²SCAN+U", "program": "dft", "energy_above_hull_meV_per_atom": 60, "magnetic_order": "ferromagnetic", "kind_of_order_is_decided_in_this_method": false}, "notes_on_the_results": {"notes": ["Spin–orbit coupling is added to the collinear state by second variation. In r²SCAN the spin moments within atomic spheres are Mn 4.27, F2 0.03 μB. This calculation leaves out the U, so its moments and gap differ from the ground state's. Without spin–orbit coupling, and on a rough k-mesh, the gap is about 3.6 eV.", "The spins come out lying in the plane at right angles to c. Along c they cost 0.0045 meV per magnetic atom more, so K = −0.0053 MJ/m³. K is less than semilocal functionals usually miss by in an insulator, so which direction is easier isn't settled.", "In meV per magnetic atom, the energy along a less that along c is made of +0.0015 from spin–orbit coupling in second variation and −0.0060 from the dipolar fields between the atoms (without a sample's shape). Half the change in each element's spin–orbit energy is Ca +0.0003, Mn +0.0053, F −0.0038. That splits what two elements cause together equally between them, and would add up to the first part if second order were exact.", "Orbital moments projected on orthogonalised (Löwdin) atomic orbitals are all under 0.002 μB.", "The anisotropy field 2|K|/M would be 0.0308 T, but no field, magnetic hardness or energy product is given as a value, since K's sign isn't settled.", "The elements' parts nearly cancel, so second variation may be far off a self-consistent result.", "The dipolar part is summed over the spin density of the run without spin–orbit coupling. It leaves out each atom's field on itself, taking an atom to be all the points that lie nearest to it. With touching spheres as the atoms, it would be −0.0128 meV per magnetic atom, in place of −0.0060.", "In its projected form, r²SCAN sees the spin density only along the direction that is being tested, so a tilt of the spins away from that direction has no exchange field. Symmetry lets the spins cant when they lie along some of these directions. The projected form leaves out the energy of that canting, which can exceed the whole anisotropy, and reverse its sign. Second variation in the multicollinear form, which includes canting but can also give an ion a false anisotropy, above all one of spin ½, would make the whole energy along a less that along c +0.0010 meV per magnetic atom, in place of −0.0045, and c the easiest direction.", "The finest k-mesh has 600 points, with a smearing of 0.05 eV. The directions are compared by their free energies at that smearing. The PAW data and the cutoff, of 627 eV, are the defaults of the DFT code.", "The remaining notes are on the crystal's structure and ground state.", "The magnetic order is undecided, since the lowest states are too close to rank with confidence.", "The gap depends on the order: in r²SCAN+U and on the same k-points, another state, with opposed spins and no net moment, has a gap that is 0.24 eV wider."]}, "run_times": {"this_property": ["r²SCAN single point (18 atoms, 75 k-points, spin-polarised): 26 s on 4 vCPUs (Intel Xeon).", "NumPy and SciPy, dipolar sum over the spin density: 19 s on 4 vCPUs (Intel Xeon).", "r²SCAN single point with force-theorem magnetic anisotropy, continued from the converged state, 2 runs (18 atoms, 75 k-points, 600-point k-mesh for the non-self-consistent bands, spin-polarised): 3.7 to 4.4 min each on 4 vCPUs (Intel Xeon).", "Together these used 35 vCPU-minutes."]}}